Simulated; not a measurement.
{"formula": "Ba2Sr3GaAl5", "space_group": "P-6m2", "property": "magnetic ground state among collinear orders", "method": {"name": "r²SCAN", "program": "dft", "known_error": "On metals with no moment on V to Ni or in an f shell in our tests, it told rightly whether a magnet has a net moment or is an antiferromagnet in 4 of 7, gave moments to 7 of 18 that have no magnetic order, and made weak magnets' moments several times too large. Its competing phases and elements may have used any of our builds. Put on one zero, their energies agreed within 0.13 meV per atom in nine of ten, but about one magnetic run in fifty ended in another state."}, "notes": ["The moments are spins alone, and a site's is that within a sphere whose radius is about 0.4 of its atom's shortest bond."], "caution": "Some of these results are doubtful; see the notes after them.", "structure": {"cell": {"a": 5.89, "c": 10.946}, "sites": [["Ba", "2g", 0, 0, 0.1954], ["Sr", "1c", "1/3", "2/3", 0], ["Sr", "2i", "2/3", "1/3", 0.3265], ["Ga", "1e", "2/3", "1/3", 0], ["Al", "2h", "1/3", "2/3", 0.3134], ["Al", "3k", 0.1596, 0.8404, 0.5]], "relaxed_in": "r²SCAN", "starting_structure": "a calculated one from the Open Quantum Materials Database"}, "values": {"magnetic_order": "ferromagnetic", "kind_of_order_is_decided_in_this_method": false, "net_moment_μB_per_formula_unit": 0.23, "magnetisation_T": 0.008, "site_moments_μB": {"Ga": 0.08}, "spin_polarisation_at_fermi_level_percent": -16, "list_of_orders": [{"order": "parallel spins", "energy_meV_per_magnetic_atom": 0}, {"order": "no moments", "energy_meV_per_magnetic_atom": 5.0}]}, "ground_state": {"method": "r²SCAN", "program": "dft", "energy_above_hull_meV_per_atom": 21}, "notes_on_the_results": {"notes": ["By their coarse meshes of k-points, the list's energies can be several meV off.", "The polarisation is averaged over about 0.1 eV, and is negative since it favours the minority spin.", "The magnetic order is undecided, since the lowest states are too close to rank with confidence. The values are for one of them. DFT often gives a metal weak moments that the real one lacks, so this one's may not be real.", "No state is clearly lower than this one, of those found from five collinear starts. The list's distances and energies, per Ga, are from rougher runs with fewer k-points, on the structure relaxed from parallel spins. With the full k-points, and relaxed only where that promised a gain, the best other state lies 0.6 meV per Ga higher. One rougher run, whose opposed spins are slight within the atomic spheres, ended 3.3 meV per Ga above parallel spins, and isn't counted among the other states."]}}